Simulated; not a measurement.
{"formula": "Ba6SnNb4O18", "space_group": "R-3m", "property": "point defect", "of": {"defect": "O vacancy", "site": ["O", "18h", 0.1634, 0.8366, 0.5313]}, "method": {"name": "DD-RSH-CAM supercell at one k-point, with the atoms held where r²SCAN left them after a search in PBEsol, and corrected for its size", "program": "VASP 6.6.1, with our DFT code for the band gap and the permittivities, and pydefect 0.10.1 for the correction", "known_error": "Seven anion vacancies' levels were 0.2 eV from measured ones on average."}, "notes": ["The remaining notes are on the crystal's structure and ground state.", "In a wide-gap oxide of Ti, V, Nb, Ta, Mo or W, the gap in r²SCAN is typically 0 to 15% below the measured edge of absorption, by our tests."], "caution": "Some of these results are doubtful; see the notes after them.", "structure": {"cell": {"a": 5.816, "c": 42.607}, "sites": [["Ba", "6c", 0, 0, 0.086], ["Ba", "6c", 0, 0, 0.1864], ["Ba", "6c", 0, 0, 0.3614], ["Sn", "3a", 0, 0, 0], ["Nb", "6c", 0, 0, 0.2762], ["Nb", "6c", 0, 0, 0.4492], ["O", "18h", 0.1635, 0.8365, 0.6944], ["O", "18h", 0.1636, 0.8364, 0.2521], ["O", "18h", 0.1634, 0.8366, 0.5313]], "relaxed_in": "r²SCAN", "starting_structure": "a calculated one from the Materials Cloud three-dimensional crystals database, as copied in the data set Massive Atomic Diversity"}, "values": {"host_band_gap_eV": 5.85, "stable_charges": [2, 1, 0], "further_charges_may_be_stable": true, "transition_levels": [{"charges": "+2/+1", "above_valence_band_eV": 4.23, "below_conduction_band_eV": 1.62}, {"charges": "+1/0", "above_valence_band_eV": 4.89, "below_conduction_band_eV": 0.96}]}, "ground_state": {"method": "r²SCAN", "program": "our DFT code", "energy_above_hull_meV_per_atom": 0, "magnetic_order": "none"}, "notes_on_the_results": {"notes": ["Charges from +2 to 0 were calculated, in a supercell of 87 atoms whose images lie 10.1 Å apart. There, at one mean-value k-point, away from Γ, VASP relaxed six defect structures with PBEsol, and then, with r²SCAN, the best at each charge that the defect held. A relaxation stops, often at its first step in the second functional, once it is predicted to gain under 4 meV more in the first or 8 meV in the second, and that gain is counted. One that runs out of steps may have up to 50 meV left. The size correction (after Kumagai and Oba) uses a static permittivity of 20 to 37 by axis. Of three sites it is on the one that is lowest at a charge of +2, by 0.87 and 1.02 eV in PBEsol. Its other charges were started only there, and on another site its levels may differ.", "VASP then ran DD-RSH-CAM on three of the defect's structures and on the perfect cell, with the atoms held. Those are the states that were stable in r²SCAN or might become so, and the hybrid hasn't tested any other charge. The valence-band top is the perfect cell's highest level, moved by r²SCAN's step from its k-point to the true top, and the gap of 5.9 eV is DD-RSH-CAM's by our DFT code. These values leave out spin–orbit coupling, which narrows the ground state's gap by 0.02 eV. DD-RSH-CAM's share of exact exchange falls from 100% at short range to 22% at long range, which is the inverse of the crystal's electronic permittivity, and is half way between at 0.3 Å. Where a band edge is made of d levels whose shell isn't full, DD-RSH-CAM's gap can be far too wide: by 1 to 3 eV in the monoxides from MnO to NiO (Liu et al., 2020, J. Phys.: Condens. Matter 32, 015502). In our tests it is 0.7 eV too wide in TiO₂, whose shell is empty, and in LiCoO₂, whose cobalt has no moment, it is 6.5 eV where HSE06 gives 4.2.", "As the Fermi level rises through the gap, the defect's charge goes from +2 to +1, then 0. (+2/+1) lies 4.23 eV above the valence-band top and 1.62 eV below the conduction-band bottom. (+1/0) lies 4.89 eV above the valence-band top and 0.96 eV below the conduction-band bottom. No negative state was found to be stable in the gap.", "Counting from the valence-band top, the study from r²SCAN's energies, in HSE06's gap of 4.8 eV, has (+2/+1) at 3.55 eV; (+1/0) at 4.03 eV. That puts (+2/+1) 1.21 eV and (+1/0) 0.74 eV below HSE06's conduction-band bottom.", "At a charge of +2, its nearest Nb (at first 1.84 Å away) moves about 0.3 Å outwards. At a charge of +1, with one unpaired electron and 69% of the atoms' spin on one Nb, its nearest Nb (at first 1.84 Å away) moves about 0.2 Å outwards. At a charge of 0, its nearest Nb (at first 1.84 Å away) moves about 0.2 Å outwards.", "At a charge of +2, DD-RSH-CAM leaves a force of 1.0 eV/Å, net of any in the perfect cell, on an atom, so that state might gain up to some tenths of an eV by relaxing.", "No run was made at a negative charge, since the search stops where PBEsol shows no level of the defect's own for more electrons, so such a state isn't ruled out."]}, "run_times": {"this_property": ["Our DFT code, r²SCAN DFPT permittivity and Born charges with their ground state (29 atoms, 32 k-points, further k-points of its own for the field's response): 41 s on 16 vCPUs (AMD EPYC).", "Our DFT code, RPA@r²SCAN dielectric matrix at one q-point with its ground state (29 atoms, 4 k-points, 1,736 empty bands, 150 eV screening cutoff): 86 s on 16 vCPUs (Intel Xeon).", "Our DFT code, DD-RSH-CAM single point (29 atoms, 16 k-points): 49 s on 16 vCPUs (AMD EPYC).", "Our DFT code, DD-RSH-CAM's screened stand-in single point with band energies (29 atoms, 16 k-points, bands at 5 k-points): 3.5 min on 16 vCPUs (AMD EPYC).", "Our DFT code, r²SCAN single point (29 atoms, 32 k-points): 14 s on 4 vCPUs (AMD EPYC).", "Our DFT code, HSE06 single point with band energies (29 atoms, 16 k-points, bands at 5 k-points): 3.0 min on 16 vCPUs (AMD EPYC).", "Our DFT code, r²SCAN single point with band energies (29 atoms, 50 k-points, bands at 4 k-points): 18 s on 4 vCPUs (AMD EPYC).", "Our DFT code, r²SCAN DFPT Γ-point phonons, permittivity and Born charges with their ground state (29 atoms, 32 k-points, further k-points of its own for the field's response): 1.8 min on 16 vCPUs (AMD EPYC).", "pydefect, finite-size charge corrections, 9 runs: 2 to 3 s each on 4 vCPUs (AMD EPYC), summing to 22 s.", "Its runs, timed or not, include those on the perfect crystal, and the semilocal search for the defect's structures."]}}